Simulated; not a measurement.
{"formula": "BiSb3Te6", "space_group": "R3m", "property": "point defect", "of": {"defect": "Te vacancy", "site": ["Te", "3a", 0, 0, 0.9081]}, "method": {"name": "r²SCAN+rVV10 supercell at one k-point, searched from several starting structures in PBEsol, corrected for its size, and set against HSE06's band edges", "program": "VASP 6.6.1, with our DFT code for the band edges and the permittivity, and pydefect 0.10.1 for the correction", "known_error": "Seven anion vacancies' levels were 0.6 eV from measured ones on average; formation energies were 0.5 eV off for Schottky and Frenkel pairs, nearly all in halides, and a like calculation of neutral oxygen vacancies was 0.8 eV off."}, "notes": ["The remaining notes are on the crystal's structure and ground state.", "The ground state's two gaps alone don't show whether spin–orbit coupling has inverted the bands.", "Without spin–orbit coupling, the gap in r²SCAN+rVV10 of a compound of Pb, Bi or Po can be far wider than the real one, as it is in PbTe and Bi₂Te₃.", "With spin–orbit coupling a gap in r²SCAN+rVV10 is usually too narrow, unless the bands are inverted, so it needn't be nearer the real one than the gap without."], "caution": "Some of these results are doubtful; see the notes after them.", "values": {"host_band_gap_eV": 0.54, "stable_charges": [2, 0], "further_charges_may_be_stable": true, "transition_levels": [{"charges": "+2/0", "above_valence_band_eV": 0.3, "below_conduction_band_eV": 0.24}], "formation_energy_with_fermi_level_at_valence_band_top_eV": {"+2": 0.87, "+1": 1.25, "0": 1.46}, "formation_energy_with_fermi_level_in_mid_gap_eV": 1.4, "growth_for_these_energies": {"favours_the_defect": "most", "chemical_potentials_from_elements_at_0_K_eV": {"Te": -0.22}, "in_equilibrium_with": ["elemental Sb", "solid Bi₂Te₃ from the Materials Project"]}, "opposite_growth": {"chemical_potentials_from_elements_at_0_K_eV": {"Te": 0.0}, "in_equilibrium_with": ["elemental Te"], "adds_to_formation_energy_eV": 0.22}, "capture_of_a_carrier": {"charge_before": 1, "captures": "electron", "zero_phonon_line_eV": 0.32, "relaxation_energy_eV": 0.18, "mean_phonon_energy_meV": 10, "huang_rhys_factor": 16.8, "classical_barrier_to_nonradiative_capture_eV": 0.03, "emission_peak_if_radiative_eV": null, "emission_width_at_300_K_eV": null}}, "structure": {"cell": {"a": 4.31, "c": 62.267}, "sites": [["Bi", "3a", 0, 0, 0], ["Sb", "3a", 0, 0, 0.1034], ["Sb", "3a", 0, 0, 0.4999], ["Sb", "3a", 0, 0, 0.6017], ["Te", "3a", 0, 0, 0.1937], ["Te", "3a", 0, 0, 0.2999], ["Te", "3a", 0, 0, 0.4097], ["Te", "3a", 0, 0, 0.6949], ["Te", "3a", 0, 0, 0.8017], ["Te", "3a", 0, 0, 0.9081]], "relaxed_in": "r²SCAN+rVV10", "starting_structure": "a calculated one from the Materials Project"}, "ground_state": {"method": "r²SCAN+rVV10", "program": "our DFT code", "energy_above_hull_meV_per_atom": 0, "magnetic_order": "none"}, "notes_on_the_results": {"notes": ["Charges from +2 to 0 were calculated, in a supercell of 70 atoms whose images lie 11.4 Å apart. There, at one mean-value k-point, away from Γ, VASP relaxed nine defect structures with PBEsol, and then, with r²SCAN+rVV10, the best at each charge that the defect held. A relaxation stops, often at its first step in the second functional, once it is predicted to gain under 4 meV more in the first or 8 meV in the second, and that gain is counted. One that runs out of steps may have up to 50 meV left. The size correction (after Kumagai and Oba) uses a static permittivity taken as 25 to 195 by axis. In our DFT code's perturbation theory with r²SCAN a polar vibration is too near zero in frequency to fix the permittivity, and that vibration is taken as real and very soft. That functional gives this crystal a direct gap of only 0.40 eV, so the permittivity is a rough one, from a coarse k-mesh that avoids the points of high symmetry. Of three sites it is on the one that is lowest at a charge of +2, by 0.05 and 0.22 eV in PBEsol. Its other charges were started only there, and on another site its levels may differ. Of the six sites that Te has, only three were calculated.", "Aligned by the mean electrostatic potential, HSE06's valence-band top lies 0.12 eV below r²SCAN+rVV10's, and its conduction-band bottom 0.04 eV above r²SCAN+rVV10's, whose gap is 0.37 eV with the supercell's settings. These values leave out spin–orbit coupling, which narrows the ground state's gap by 0.32 eV. Unless it is said below, a deep level stays put while those edges move, so its depth changes by that edge's shift.", "The level (+2/0) takes more than one electron at once, but there the charge +1 lies 0.08 eV higher, so near that a negative U isn't shown.", "At a charge of +2, its 3 nearest Sb (at first 3.00 Å away) move about 0.2 Å outwards. At a charge of 0, its 3 nearest Sb (at first 3.00 Å away) move by up to 0.1 Å outwards and 0.3 Å inwards.", "At a charge of +1 the defect can capture an electron from the conduction-band bottom, which frees 0.32 eV. The atoms then move, by 4.2 amu^½ Å in mass-weighted distance, and give 0.18 eV to phonons, so the emission peaks at 0.14 eV. Of that relaxation, 0.03 eV is the correction for the cell's size, mostly for the ions' polarisation beyond it. The motion and its forces are only those within the cell. By the forces that set off that motion, the phonons' mean energy is 10 meV, and so the Huang–Rhys factor is 17. That makes the band 0.10 eV wide at half its height in the cold, and 0.23 eV at 300 K. The two states' parabolas cross 0.03 eV up, which is the classical barrier to capture without light. Any error in HSE06's gap passes into these energies. This capture is at the level (+1/0), 0.22 eV above the valence-band top and 0.32 eV below the conduction-band bottom. That isn't among the levels above, since the state at a charge of +1 misses being stable by 0.08 eV where it comes nearest. In that state, with one unpaired electron, its 3 nearest Sb (at first 3.00 Å away) move about 0.1 Å outwards. Stiff modes rule the phonons' mean energy, so the Huang–Rhys factor is a lower bound. By these energies so much of what the capture frees goes to phonons that it would hardly give light, so its peak and width are only for information. In our tests in GaN, this method's emission peaks were 0.15 to 0.9 eV too low.", "No run was made at a negative charge, since the search stops where PBEsol shows no level of the defect's own for more electrons, so such a state isn't ruled out. That near the valence-band top, and at so high a charge, (+2/0) may not lie in the gap at all, given the error of the correction for the cell's size. Not every starting structure settled in the search for a distortion that traps an electron at a charge of +2, so a lower state at a charge of +1 may have been missed."]}, "run_times": {"this_property": ["Our DFT code, r²SCAN single point, 2 runs (10 atoms): 10 s (49 k-points) and 19 s (169 k-points) on 4 vCPUs (AMD EPYC).", "Our DFT code, r²SCAN single point with band energies, 3 runs (10 atoms): from 10 s (64 k-points, bands at 4 k-points) to 29 s (100 k-points, bands at 48 k-points) on 4 vCPUs, summing to 51 s.", "Our DFT code, HSE06 single point with band energies (10 atoms, 49 k-points, bands at 3 k-points): 89 s on 16 vCPUs (AMD EPYC).", "Our DFT code, r²SCAN DFPT permittivity and Born charges with their ground state (10 atoms, 25 k-points): 1.9 min on 16 vCPUs (AMD EPYC).", "Our DFT code, r²SCAN DFPT Γ-point phonons with their ground state (10 atoms, 25 k-points): 33 min on 4 vCPUs (AMD EPYC 9R45).", "pydefect, finite-size charge corrections, 9 runs: 2 to 4 s each on 4 vCPUs, summing to 25 s.", "Its runs, timed or not, include those on the perfect crystal, and any on an element, but not those behind its hull of competing phases."]}}